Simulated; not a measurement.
{"formula": "La2Si2O7", "space_group": "P2_1/c", "property": "thermal expansion", "method": {"name": "the quasi-harmonic approximation to first order (Grüneisen's relation), by finite displacements in r²SCAN", "program": "The DFT code for the forces and stresses, with our own scripts for the phonons and their sums", "known_error": "In our test of r²SCAN on 31 insulators without moments, mostly simple and all bonded in three dimensions, which left out unsettled results, the mean coefficient near 300 K was typically 9% from the measured one, and nine in ten were within 20%."}, "notes": ["Wavevectors q are in the reciprocal axes of the conventional cell.", "The remaining notes are on the crystal's structure and ground state.", "The gap in r²SCAN is typically 20 to 30% too narrow, by our tests."], "caution": "The crystal's structure or ground state is in some doubt; see the notes after the results.", "structure": {"cell": {"a": 5.444, "b": 8.794, "c": 14.23, "beta": 112.09}, "sites": [["La", "4e", 0.0201, 0.189, 0.2673], ["La", "4e", 0.346, 0.1097, 0.5891], ["Si", "4e", 0.2945, 0.7431, 0.028], ["Si", "4e", 0.4113, 0.5094, 0.6795], ["O", "4e", 0.0754, 0.6529, 0.0598], ["O", "4e", 0.2277, 0.7339, 0.9077], ["O", "4e", 0.2462, 0.5856, 0.7417], ["O", "4e", 0.2738, 0.035, 0.7538], ["O", "4e", 0.3345, 0.1683, 0.1734], ["O", "4e", 0.3315, 0.5821, 0.5668], ["O", "4e", 0.4294, 0.1445, 0.4208]], "relaxed_in": "r²SCAN", "starting_structure": "a calculated one from the Materials Project"}, "values": {"mean_linear_expansion_at_300_K_1e-6_per_K": null}, "ground_state": {"method": "r²SCAN", "program": "dft", "energy_above_hull_meV_per_atom": 5, "magnetic_order": "none"}, "notes_on_the_results": {"notes": ["The expansion isn't settled, since its modes vary so much over the zone that these wavevectors don't stand for them, to judge by the learned potentials PET-MAD and PET-OMat, on structures that the potentials relaxed and DFT didn't. Also, its wavevectors have to be checked by a finer set, which would probably take longer than a run is given here. The numbers that follow may be far off, and aren't counted as results. The phonons are frozen waves at 2 special wavevectors, in supercells of up to 88 atoms, with the crystal pulled and pushed by up to 0.8%. The wavevectors were chosen from the lattice alone, since none of the learned potentials could guide the choice.", "At 300 K the mean linear coefficient is 6.4 × 10⁻⁶/K: 3.6 along a, 9.8 along b and 7.0 along c. The mean coefficient is 3.7 at 100 K, 5.5 at 200 K, 7.0 at 400 K, 7.3 at 500 K, 7.7 at 700 K, 8.0 at 1000 K and 8.1 at 1300 K, and averages 7.5 from 300 to 1000 K. The modes and the stiffness are kept as at 0 K, so above 300 K a real crystal's coefficient usually rises further than these do.", "At 300 K the coefficient is the mean Grüneisen parameter, 0.81, times the heat capacity, 2.02 J/(K cm³), over three times the bulk modulus, 84.9 GPa by Reuss's bound, all at the volume that zero-point motion gives at 0 K. The first two multiply to the thermal pressure coefficient, by which the pressure rises at fixed volume: 1.63 MPa/K. The full quasi-harmonic approximation, which lets the crystal soften as it swells and here, as a simplification, takes each frequency as a straight line in the strain, gives 6.6 × 10⁻⁶/K, and in insulators tends to overshoot.", "The lowest third of the modes, at 130 cm⁻¹ on average and with 50% of their kinetic energy on La, have a Grüneisen parameter of 1.04, and add 3.8 × 10⁻⁶/K to the mean coefficient. For the middle third (341 cm⁻¹, 81% on O) those are 0.66 and 2.0, and for the highest (808 cm⁻¹, 69% on O) 0.48 and 0.6. Each parameter may be off by 0.4 or more. Modes with a negative Grüneisen parameter cancel 4% of what the rest adds.", "In so low a symmetry the expansion's principal directions needn't be the cell's axes. The three principal coefficients are 2.3, 7.1 and 9.8 × 10⁻⁶/K at 300 K. The lowest lies at 31° to a, 90° to b and 81° to c, and the highest at 90° to a, 0° to b and 90° to c. At that rate β changes by +0.16° for each 1000 K.", "Zero-point motion changes the static crystal's volume by +0.60%, and warming to 300 K by a further +0.38%, which makes 14.49 Å³ per atom. That takes the bulk modulus from the static crystal's 87.2 GPa to 83.3. The heat capacity at 300 K is 17.6 J/(K·mol of atoms) at constant volume, and 17.6 at constant pressure.", "The calculated modes' frequencies follow, in cm⁻¹ at the volume of 0 K, with each one's Grüneisen parameter under an even pressure in brackets. At q = (0, 0, 1/2), which stands for 50.0% of the zone: 2 × 39 (0.10), 2 × 40 (2.47), 2 × 69 (0.89), 2 × 81 (2.69), 2 × 87 (3.62), 2 × 92 (0.69), 2 × 102 (0.55), 2 × 107 (0.73), 2 × 112 (2.29), 2 × 121 (−0.07), 2 × 123 (0.89), 2 × 127 (0.28), 2 × 138 (0.37), 2 × 142 (−0.32), 2 × 148 (1.18), 2 × 150 (0.86), 2 × 158 (1.35), 2 × 169 (0.67), 2 × 176 (1.29), 2 × 190 (0.95), 2 × 193 (1.12), 2 × 202 (0.41), 2 × 212 (0.35), 2 × 214 (1.29), 2 × 230 (0.65), 2 × 231 (1.45), 2 × 249 (1.35), 2 × 261 (0.84), 2 × 272 (1.29), 2 × 290 (0.36), 2 × 297 (0.27), 2 × 312 (0.47), 2 × 319 (0.09), 2 × 325 (0.20), 2 × 343 (−0.09), 2 × 353 (0.57), 2 × 379 (0.33), 2 × 398 (0.20), 2 × 443 (0.74), 2 × 454 (0.60), 2 × 459 (0.18), 2 × 474 (0.38), 2 × 479 (0.30), 2 × 485 (0.22), 2 × 491 (0.20), 2 × 512 (0.27), 2 × 521 (0.30), 2 × 541 (0.39), 2 × 551 (0.28), 2 × 568 (0.61), 2 × 724 (0.71), 2 × 730 (0.75), 2 × 842 (0.68), 2 × 844 (0.69), 2 × 858 (0.54), 2 × 866 (0.46), 2 × 890 (0.69), 2 × 896 (0.68), 2 × 926 (0.65), 2 × 945 (0.74), 2 × 957 (0.62), 2 × 970 (0.75), 2 × 986 (0.69), 2 × 993 (0.72), 2 × 1065 (0.08), 2 × 1098 (0.14). At q = (1/2, 0, 0), which stands for 50.0% of the zone: 54 (6.69), 68 (1.23), 69 (2.41), 72 (−4.07), 76 (0.47), 78 (0.14), 80 (−0.31), 81 (0.65), 88 (4.15), 90 (0.68), 91 (2.60), 91 (1.63), 97 (−0.53), 102 (3.73), 103 (0.69), 105 (1.43), 106 (0.29), 112 (3.63), 117 (1.58), 117 (0.19), 118 (0.02), 128 (0.46), 130 (0.15), 133 (0.68), 142 (−0.21), 146 (0.77), 147 (0.08), 151 (0.81), 156 (0.49), 166 (0.52), 170 (0.24), 171 (0.50), 180 (−0.12), 181 (1.44), 182 (1.44), 185 (1.36), 186 (0.86), 191 (0.87), 203 (1.98), 205 (1.80), 206 (2.10), 210 (0.72), 210 (0.89), 215 (0.40), 219 (2.12), 233 (1.02), 233 (1.09), 237 (2.05), 237 (1.23), 240 (1.82), 247 (1.66), 254 (1.63), 256 (1.41), 259 (1.19), 259 (1.77), 265 (1.44), 268 (1.64), 276 (1.40), 282 (0.78), 283 (0.82), 290 (−0.23), 300 (0.39), 305 (0.35), 308 (0.42), 308 (0.28), 319 (0.39), 323 (0.27), 324 (0.51), 331 (−0.02), 339 (−0.04), 339 (0.00), 339 (0.01), 381 (0.41), 393 (0.14), 411 (0.65), 416 (0.61), 420 (0.48), 421 (0.45), 444 (0.56), 451 (0.40), 466 (0.45), 466 (0.48), 468 (0.51), 470 (0.19), 473 (0.54), 481 (0.08), 489 (0.06), 489 (0.09), 496 (0.18), 502 (0.38), 508 (0.18), 513 (0.31), 526 (0.09), 530 (0.31), 532 (0.25), 538 (0.15), 539 (0.31), 541 (0.32), 548 (0.52), 549 (0.53), 721 (0.67), 722 (0.69), 722 (0.67), 728 (0.67), 838 (0.71), 839 (0.72), 843 (0.61), 845 (0.60), 874 (0.74), 878 (0.73), 883 (0.65), 886 (0.64), 902 (0.60), 910 (0.77), 912 (0.58), 913 (0.53), 925 (0.65), 927 (0.42), 936 (0.73), 945 (0.70), 948 (0.76), 955 (0.69), 966 (0.67), 975 (0.75), 975 (0.66), 980 (0.75), 998 (0.61), 1001 (0.67), 1059 (0.06), 1061 (0.08), 1061 (0.07), 1065 (0.06).", "In DFT the crystal has no imaginary mode at the wavevectors that were calculated for these numbers, at the volume that it has at rest. It is stable throughout the zone in the learned potentials PET-MAD and PET-OMat, on structures that the potentials relaxed and DFT didn't. Left out are defects, melting and other changes of phase, and any anharmonicity beyond the modes' shift with strain.", "A separate calculation of its harmonic spectrum, by frozen waves, found no imaginary mode at its own wavevectors.", "The remaining notes are on the crystal's structure and ground state.", "The crystal lies 5 meV per atom above another structure of this formula, in space group P4_1."]}, "run_times": {"this_property": ["The learned potential PET-MAD, relaxation, and quasi-harmonic phonons in supercells (44-atom unit cell): 10 min on 16 vCPUs (Intel Xeon).", "The learned potential PET-OMat, relaxation, and quasi-harmonic phonons in supercells (44-atom unit cell): 8.0 min on 16 vCPUs (AMD EPYC).", "r²SCAN single point, 626 runs: from 13 s (44 atoms, 36 k-points) to 1.8 min (88 atoms, 12 k-points, 530 eV cutoff) on 16 vCPUs, summing to 8.5 h.", "Together these used 142 vCPU-hours."]}}